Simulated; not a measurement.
{"film": "amorphous Sn–Zn oxide (Sn:Zn = 1:1)", "defect": "one added H", "series": "Added H atoms in amorphous Sn–Zn oxide (Sn:Zn = 1:1), from site to site", "method": "Plane-wave PAW DFT in our DFT code, at the one k-point (¼, ¼, ¼) and at the film's own fixed lattice. r²SCAN found the structures, with the middle of a smooth cutoff at 330 eV in the searches and then at 540 eV. HSE06, DD-PBE0 and HISS are single points at those structures, at 510 eV. DD-PBE0 has 1/ε∞ = 0.263 of exact exchange, by the film's calculated ε∞, and HISS is a double range-separated hybrid. An even number of electrons was relaxed without spin, and then tested for a lower magnetic state in r²SCAN, but in the hybrids only at saddles with a narrow gap. \"HSE06, relaxed\" is no single point, but has each structure converged again in HSE06. At each charge DFT relaxed starting structures about the site, and for a full shell that stayed there a learned potential proposed more. The lowest form at the site was taken, which needn't be the lowest in the cell. Where hops were searched, it then settled, step by step, into any lower minimum that it reaches with its electrons kept, either over less than 0.2 eV or, if that minimum is no hop away, by a way no higher than its lowest hop. Values are for the settled form unless they say otherwise. H was searched throughout one sphere, of radius 3.5 Å about an O, so its forms lie at different places. At +1 it's a hydroxyl. At −1 it was searched as H⁻ on metal, and separately as a hydroxyl beside two electrons that metals trap within 4.2 Å of the H, and a level takes the lower of those in each method unless it says otherwise. That second search mostly began by drawing two metals together as the O between them made way, or by making room for a lone pair on any Sn, Sb or Ge. It had no learned potential, hops or settling, so how fast its form arises is unknown, and charge 0 wasn't started from it. A hop moves an O or H by over 1.5 Å to another site, or changes what an H is bonded to. It keeps any trapped electrons at every minimum and saddle on its way, and in r²SCAN has a barrier back of at least 0.15 eV. Its barrier is r²SCAN's highest saddle over the start, with no zero-point energy or correction for images. Where it has several, those within 0.1 eV of that one were tested too, and some lower ones, as where its prefactor is large. Its rate adds the waiting time over any of them that lengthens the wait by a quarter or more in some method. An untested one may still be the slowest. A rate is along that one way, and counts no time in any minimum but the start. A hop's end may fall further. A single hop may be undone, so these aren't the activation energies of diffusion. Climbing-image nudged elastic bands (NEBs) ran towards the likeliest neighbouring minima. A saddle was sought at each hump, and any that converged was relaxed down both sides, until saddles, or NEBs with no hump, joined the two ends, or a few rounds had run. The lowest hops found are given, with each sort of end in turn. Rates are from harmonic transition-state theory with quantum modes and no thermal expansion, times Skodje and Truhlar's tunnelling factor for a parabolic barrier. A prefactor is one saddle's rate divided by exp(−barrier/kT), so it includes the zero-point energy, which the barrier leaves out. Every method's rate has r²SCAN's prefactor, in which any other mode within 15 cm⁻¹ of zero counts as 15. The modes are the whole cell's, at the lower cutoff. Structures and charges are r²SCAN's. A metal counts as bonded to O and to H within 2.6 and 2.35 Å for Sn and 2.5 and 2.25 Å for Zn. A bond to O is broken or made if it passes that by 0.15 Å on both sides. Coordinates are in Å from the O, the vacant site, the H or the middle of two H.", "film's_making": "The film is modelled by 6 cubic and periodic cells of 155 atoms, with no surface and no hydrogen of their own. They're fully oxidised (Sn at +4, Zn at +2), so no cation dopes them, and they have no carriers. A learned potential cooled each from a melt, at 30 K/ps from 1,900 to 700 K, at no pressure. Its cations began mixed at random, and cells so small can't show whether they would separate. r²SCAN relaxed the cells to zero pressure, though a cube keeps a shear stress, mostly of 1 to 2 GPa, and aged them: it put a vacancy (neutral, and +2) or a proton at each O, or a hydride beside each metal atom, relaxed, undid that and relaxed again, and kept forms that were over 0.04 eV lower with no O–O or metal–metal bond. A wider search can still find lower ones. A sputtered or ALD film isn't made so, and its structure may differ.", "known_errors": "A random sample of defects was repeated, across some tens of amorphous oxides of In or Sn with various other cations. At the same structures, 55 r²SCAN barriers differed in VASP by 0.04 eV (root mean square; 5% of their mean). Against the RPA at the same structures, 227 barriers differed by 14% of their mean in r²SCAN, 8% in HSE06, 7% in DD-PBE0 and 18% in HISS (root mean squares). On average r²SCAN's were 7% lower, and HISS's 7% higher. The following tests are of the same methods in amorphous In–Ga–Zn oxides, and not in this film. At 34 sites r²SCAN's search was repeated with twice the effort and another seed. Of their 50 lowest barriers, 37 stayed within 0.05 eV. The rest moved by a median of 24%, and three several-fold, mostly as the defect began in another form. At the full cutoff and with opposite finite differences, 12 hops' r²SCAN prefactors moved by 0.08 of a decade (root mean square; 20%), but the harmonic approximation itself wasn't tested. Converged again in cells eight times as large, in r²SCAN at the lower cutoff, 61 barriers moved by 0.10 eV (root mean square; 12% of their mean), and most where the defect rearranges the film widely. Nine more had saddles whose filled level lay over r²SCAN's conduction edge or within 0.3 eV of it, and at least four of those ionised. Even with their electrons kept at the defect, the nine fell by 25% on average (17% in HSE06 at those structures), and two by over 75%. ", "lab_check": "Nothing that this method gives for defects in this film has been checked against measurements. Against six measured amorphous oxides with Sn or Mg, HSE06's gaps were on average 31% too narrow, and HISS's and DD-PBE0's 12 and 15% off (root mean squares). What follows is of the same method in oxides of In, Ga and Zn alone. We found no measurement of single hops in a film, or of H⁻'s, so only H⁺'s long-range diffusion was tested. For H⁺ in crystalline In₂O₃, HSE06's diffusivity at 450 °C was 6 times the measured one, within our bar of 30 times, but its activation energy was 44% (0.21 eV) too high, which misses our bar of 25%. In amorphous InGaZnO₄, HSE06's diffusivity (a geometric mean of eight cells) was off from four measured ones by a factor of 12 (from the logarithms' root mean square), within the bar of 30, being about 12 times too low at 100 °C and 19 times too high at 400. Its activation energy was 54% (0.44 eV) over the slope through those four, which misses the bar of 25%, and the other methods' were 46 to 68% over. The search was widened after the first comparison, in which HSE06 had a factor of 14 and 61%. The four are from one study, by way of a later paper's figure, of films rich in H whose ratio we took to be 1:1:1, and don't lie on one line: deuterium's slope up to 200 °C is 0.89 eV, and H's from 300 °C is 1.29. In crystalline ZnO, where we set no bar as measured slopes disagree, HSE06's diffusivity at 300 °C was about 85 times two measured ones, which traps may lower. Models of films' anneals and transistors' drift that were built on like calculations have missed their tests against measurements.", "cell": {"atoms": "Sn31 Zn31 O93", "side_Å": 12.39, "film's_density_g/cm³": 6.2}, "site": "cell 6, site 63, an O that was chosen at random, apart from its cell's others", "charges": [{"charge": "+1", "start": {"hydrogen_is": "a hydroxyl", "hydrogen": [{"nearest_O_Å": 0.977, "next_O_Å": 2.03, "between_those_O_Å": 2.95, "nearest_O's_metals": "Sn at 2.05 Å (6 O), Sn at 2.15 Å (6 O)", "Bader_charge_e": 0.61}]}, "search": "16 relaxations at neighbouring places, 32 NEBs and 35 saddles", "hops": [{"hop": "the proton moves to another O", "saddles_on_the_way": 2, "H_moves_Å": [3.07], "film's_change": {"furthest_move": "O by 0.46 Å", "bonds_broken": "3 Zn–O"}, "saddle": {"its_unstable_mode_moves_most": "H", "hydrogen": [{"nearest_O_Å": 1.188, "next_O_Å": 1.25, "between_those_O_Å": 2.35, "nearest_O's_metals": "Sn at 2.01 Å (6 O), Sn at 2.08 Å (6 O)", "Bader_charge_e": 0.6}], "atoms_within_3.5_Å_of_the_moving_H_xyz": "H 0.00 0.00 0.00; O -0.82 -0.60 0.62; O 1.00 0.75 -0.01; Sn 0.65 -0.22 2.04; Zn -0.24 2.22 -0.58; O -1.67 0.77 -1.47; Zn -0.75 -0.78 -2.30; O 0.61 -1.95 -1.68; Sn -2.71 -0.07 0.15; Zn 2.87 0.04 0.12; O 2.31 -1.36 1.33; O -1.87 2.29 0.77; O 0.54 1.74 2.58; Zn 2.19 -1.18 -2.35", "imaginary_wavenumber_cm⁻¹": 990}, "end": {"hydrogen_is": "a hydroxyl", "hydrogen": [{"nearest_O_Å": 0.973, "next_O_Å": 2.2, "between_those_O_Å": 2.64, "nearest_O's_metals": "Zn at 2.08 Å (5 O), Zn at 2.16 Å (4 O), Sn at 2.35 Å (6 O)", "Bader_charge_e": 0.57}]}, "end_over_the_start_eV": {"r²SCAN": 0.16, "HSE06": 0.15, "DD-PBE0": 0.14, "HISS": 0.05, "HSE06, relaxed": 0.15}, "barrier_eV": {"r²SCAN": 0.55, "HSE06": 0.54, "DD-PBE0": 0.55, "HISS": 0.51, "HSE06, relaxed": 0.55}, "barrier's_range_across_methods": {"eV": 0.05, "percent_of_their_mean": 9}, "zero-point_change_eV": -0.1, "rates": {"100 °C": {"prefactor_THz": 350.0, "log10_of_the_rate_per_second": {"r²SCAN": 7.1, "HSE06": 7.2, "DD-PBE0": 7.2, "HISS": 7.7, "HSE06, relaxed": 7.2}, "range_in_decades": 0.6, "H's_rate_over_D's": 4.9}, "250 °C": {"prefactor_THz": 110.0, "log10_of_the_rate_per_second": {"r²SCAN": 8.7, "HSE06": 8.8, "DD-PBE0": 8.8, "HISS": 9.2, "HSE06, relaxed": 8.8}, "range_in_decades": 0.5, "H's_rate_over_D's": 3.0}, "400 °C": {"prefactor_THz": 60.0, "log10_of_the_rate_per_second": {"r²SCAN": 9.6, "HSE06": 9.7, "DD-PBE0": 9.7, "HISS": 10.0, "HSE06, relaxed": 9.7}, "range_in_decades": 0.4, "H's_rate_over_D's": 2.4}}}, {"hop": "the proton moves to another O", "saddles_on_the_way": 2, "H_moves_Å": [3.5], "film's_change": {"furthest_move": "O by 0.95 Å", "move_over_0.5_Å": "1 O and 1 Sn", "bonds_broken": "2 Sn–O", "bonds_made": "2 Sn–O"}, "saddle": {"its_unstable_mode_moves_most": "H", "hydrogen": [{"nearest_O_Å": 1.129, "next_O_Å": 1.31, "between_those_O_Å": 2.43, "nearest_O's_metals": "Sn at 2.07 Å (6 O), Sn at 2.15 Å (5 O), Zn at 2.40 Å (4 O)", "Bader_charge_e": 0.62}], "atoms_within_3.5_Å_of_the_moving_H_xyz": "H 0.00 0.00 0.00; O -0.31 0.04 1.08; O 0.31 -0.27 -1.24; Zn -0.77 2.05 -0.13; Sn -0.77 -1.98 1.09; Sn 2.29 -0.70 -0.78; O 2.23 1.23 -0.02; O 1.17 -2.28 0.23; O -1.89 -1.70 -0.81; Sn -1.15 -0.75 -2.49; O -2.57 1.26 0.05; O -0.11 2.33 -1.93; Sn -0.16 1.20 2.89; O -0.50 2.79 1.66; O 0.38 -2.02 2.81; Zn -3.01 0.47 1.70", "imaginary_wavenumber_cm⁻¹": 398}, "end": {"hydrogen_is": "a hydroxyl", "hydrogen": [{"nearest_O_Å": 0.991, "next_O_Å": 1.74, "between_those_O_Å": 2.72, "nearest_O's_metals": "Sn at 2.13 Å (6 O), Sn at 2.21 Å (5 O)", "Bader_charge_e": 0.59}]}, "end_over_the_start_eV": {"r²SCAN": 0.53, "HSE06": 0.46, "DD-PBE0": 0.45, "HISS": 0.4, "HSE06, relaxed": 0.45}, "barrier_eV": {"r²SCAN": 1.01, "HSE06": 1.0, "DD-PBE0": 1.0, "HISS": 0.98, "HSE06, relaxed": 1.01}, "barrier's_range_across_methods": {"eV": 0.03, "percent_of_their_mean": 3}, "zero-point_change_eV": -0.09, "rates": {"100 °C": {"prefactor_THz": 81.0, "log10_of_the_rate_per_second": {"r²SCAN": 0.3, "HSE06": 0.4, "DD-PBE0": 0.3, "HISS": 0.7, "HSE06, relaxed": 0.3}, "range_in_decades": 0.4, "H's_rate_over_D's": 3.0}, "250 °C": {"prefactor_THz": 37.0, "log10_of_the_rate_per_second": {"r²SCAN": 3.9, "HSE06": 3.9, "DD-PBE0": 3.9, "HISS": 4.1, "HSE06, relaxed": 3.9}, "range_in_decades": 0.3, "H's_rate_over_D's": 2.2}, "400 °C": {"prefactor_THz": 23.0, "log10_of_the_rate_per_second": {"r²SCAN": 5.8, "HSE06": 5.9, "DD-PBE0": 5.8, "HISS": 6.0, "HSE06, relaxed": 5.8}, "range_in_decades": 0.2, "H's_rate_over_D's": 1.9}}}, {"hop": "the proton moves to another O", "saddles_on_the_way": 3, "H_moves_Å": [3.78], "film's_change": {"furthest_move": "O by 0.87 Å", "move_over_0.5_Å": "1 O, 2 Sn and 1 Zn", "bonds_broken": "3 Sn–O and 1 Zn–O", "bonds_made": "3 Sn–O and 1 Zn–O"}, "saddle": {"its_unstable_mode_moves_most": "H", "hydrogen": [{"nearest_O_Å": 1.172, "next_O_Å": 1.31, "between_those_O_Å": 2.4, "nearest_O's_metals": "Sn at 2.01 Å (5 O), Sn at 2.08 Å (6 O)", "Bader_charge_e": 0.6}], "atoms_within_3.5_Å_of_the_moving_H_xyz": "H 0.00 0.00 0.00; O -0.48 -0.93 -0.52; O 0.98 0.56 0.65; Sn 1.45 -1.56 -0.08; Zn -1.63 1.11 0.82; O -1.04 1.58 -1.04; O -1.26 -0.56 2.10; Zn 0.51 0.85 -2.38; O 1.91 -0.46 -1.73; Zn 1.67 2.18 -0.19; Sn -2.05 -1.32 -1.72; O 0.30 -2.95 1.00; Zn 2.00 0.41 2.39; O 2.53 -1.44 1.68; O -0.89 -0.48 -3.24; Sn -1.63 -2.50 1.81", "imaginary_wavenumber_cm⁻¹": 1164}, "end": {"hydrogen_is": "a hydroxyl", "hydrogen": [{"nearest_O_Å": 0.979, "next_O_Å": 1.83, "between_those_O_Å": 2.79, "nearest_O's_metals": "Zn at 1.95 Å (4 O), Zn at 2.00 Å (4 O), Zn at 2.33 Å (5 O)", "Bader_charge_e": 0.58}]}, "end_over_the_start_eV": {"r²SCAN": 0.21, "HSE06": 0.09, "DD-PBE0": 0.08, "HISS": -0.02, "HSE06, relaxed": 0.09}, "barrier_eV": {"r²SCAN": 1.26, "HSE06": 1.22, "DD-PBE0": 1.23, "HISS": 1.24, "HSE06, relaxed": 1.22}, "barrier's_range_across_methods": {"eV": 0.04, "percent_of_their_mean": 3}, "zero-point_change_eV": -0.12, "rates": {"100 °C": {"prefactor_THz": 660.0, "log10_of_the_rate_per_second": {"r²SCAN": -2.1, "HSE06": -1.7, "DD-PBE0": -1.7, "HISS": -1.9, "HSE06, relaxed": -1.7}, "range_in_decades": 0.5, "H's_rate_over_D's": 6.6}, "250 °C": {"prefactor_THz": 140.0, "log10_of_the_rate_per_second": {"r²SCAN": 2.1, "HSE06": 2.4, "DD-PBE0": 2.4, "HISS": 2.2, "HSE06, relaxed": 2.4}, "range_in_decades": 0.3, "H's_rate_over_D's": 3.4}, "400 °C": {"prefactor_THz": 72.0, "log10_of_the_rate_per_second": {"r²SCAN": 4.5, "HSE06": 4.7, "DD-PBE0": 4.7, "HISS": 4.6, "HSE06, relaxed": 4.7}, "range_in_decades": 0.3, "H's_rate_over_D's": 2.6}}}]}, {"charge": "−1", "start": {"hydrogen_is": "H on metal", "hydrogen": [{"nearest_O_Å": 2.578, "its_metals": "Sn at 1.78 Å (5 O)", "Bader_charge_e": -0.43}]}, "search": "22 relaxations at neighbouring places, 13 NEBs and 20 saddles", "ionising": "It can give electrons to the conduction band, as it becomes a hydroxyl. In r²SCAN the lowest such way found has its top 1.14 eV over the start. That is only an upper bound, and has no rate, since the band lies well over its true edge at this k-point.", "hops": "None with a converged saddle and its electrons trapped all the way was found within about 2.5 eV, which doesn't show that there is none."}], "note_on_the_runs": "A run of rough relaxations has up to four, with the time of all and the steps of the longest.", "run_times": ["rough r²SCAN relaxations of a search, in our DFT code, 10 runs (156 atoms): 419 to 947 s each on 4 vCPUs (AMD EPYC, Intel Xeon).", "rough r²SCAN bands, with their saddles and descents, in our DFT code, 45 runs (156 atoms): 274 to 6,479 s each on 4 vCPUs (AMD EPYC, Intel Xeon).", "r²SCAN saddle search and single point, in our DFT code, 4 runs (156 atoms): 336 to 510 s each on 8 vCPUs (AMD EPYC, Intel Xeon).", "single points in HSE06, DD-PBE0, HISS, with the search for lower states, in our DFT code, 6 runs (156 atoms): 45 to 59 s each on one H100.", "HSE06 saddle search and single point, in our DFT code, 3 runs (156 atoms): 27 to 32 s each on one H100.", "r²SCAN relaxation and single point, in our DFT code, 3 runs (156 atoms): 216 to 501 s each on 8 vCPUs (AMD EPYC, Intel Xeon).", "HSE06 relaxation and single point, in our DFT code, 3 runs (156 atoms): 22 to 33 s each on one H100.", "the whole cell's rough r²SCAN force constants, by finite differences, in our DFT code, 4 runs (156 atoms): 150 to 186 s each on one H100."]}